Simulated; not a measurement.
{"formula": "B4C", "space_group": "R-3m", "property": "point defect", "of": {"defect": "P on C's site", "site": ["C", "3a", 0, 0, 0]}, "method": {"name": "r²SCAN supercell at one k-point, searched from several starting structures in PBEsol, corrected for its size, and set against HSE06's band edges", "program": "VASP 6.6.1, with our DFT code for the band edges and the permittivity, and pydefect 0.10.1 for the correction", "known_error": "Twenty donors' levels were 0.15 eV from measured ones on average, but the seven deeper than 0.1 eV were 0.4 off and the worst 1.4; formation energies were 0.5 eV off for Schottky and Frenkel pairs, nearly all in halides, and a like calculation of neutral oxygen vacancies was 0.8 eV off."}, "notes": ["The remaining notes are on the crystal's structure and ground state.", "A real form can lie above another if it is made at high pressure or temperature. DFT can also misrank two forms, as r²SCAN puts rutile above anatase, and hcp Co above bcc.", "The gap in r²SCAN is typically 20 to 30% too narrow, by our tests."], "caution": "Some of these results are doubtful; see the notes after them.", "structure": {"cell": {"a": 5.632, "c": 12.076}, "sites": [["B", "18h", 0.1079, 0.8921, 0.3861], ["B", "18h", 0.166, 0.834, 0.1404], ["C", "3a", 0, 0, 0], ["C", "6c", 0, 0, 0.1098]], "relaxed_in": "r²SCAN", "starting_structure": "a calculated one from the Alexandria database"}, "values": {"host_band_gap_eV": 2.53, "stable_charges": [1, 0], "transition_levels": [{"charges": "+1/0", "above_valence_band_eV": 1.54, "below_conduction_band_eV": 0.99}], "formation_energy_with_fermi_level_at_valence_band_top_eV": {"+1": 1.7, "0": 3.24, "-1": 6.01}, "formation_energy_with_fermi_level_in_mid_gap_eV": 2.96, "growth_for_these_energies": {"favours_the_defect": "most", "chemical_potentials_from_elements_at_0_K_eV": {"P": -1.65, "C": 0.0}, "in_equilibrium_with": ["the phases into which the crystal would decompose, in its place", "elemental C", "solid B₁₃C₂ from the Materials Project", "solid B₆P from the Materials Project"]}, "unpaired_electrons": {"+1": 0, "0": 1}, "capture_of_a_carrier": {"charge_before": 0, "captures": "hole", "zero_phonon_line_eV": 1.54, "relaxation_energy_eV": 0.22, "mean_phonon_energy_meV": 62, "huang_rhys_factor": null, "classical_barrier_to_nonradiative_capture_eV": 1.93, "emission_peak_if_radiative_eV": 1.32, "emission_width_at_300_K_eV": 0.3}}, "ground_state": {"method": "r²SCAN", "program": "our DFT code", "energy_above_hull_meV_per_atom": 78, "magnetic_order": "none"}, "notes_on_the_results": {"notes": ["Charges from +1 to −1 were calculated, in a supercell of 120 atoms whose images lie 10.3 Å apart. There, at one mean-value k-point, away from Γ, VASP relaxed ten defect structures with PBEsol, and then, with r²SCAN, the best at each charge that the defect held. A relaxation stops, often at its first step in the second functional, once it is predicted to gain under 4 meV more in the first or 8 meV in the second, and that gain is counted. One that runs out of steps may have up to 50 meV left. The size correction (after Kumagai and Oba) uses a static permittivity of 7.9 to 10.4 by axis. Of two sites it is on the one that is lowest at a charge of +1, by 0.84 eV in PBEsol. Its other charges were started only there, and on another site its levels may differ.", "Aligned by the mean electrostatic potential, HSE06's valence-band top lies 0.54 eV below r²SCAN's, and its conduction-band bottom 0.18 eV above r²SCAN's, whose gap is 1.80 eV with the supercell's settings. Unless it is said below, a deep level stays put while those edges move, so its depth changes by that edge's shift.", "No negative state was found to be stable in the gap (though the crossing (0/−1) lies only 0.24 eV inside the conduction band).", "At a charge of +1, it has 2 C at 1.69 Å, where C had 2 C at 1.33 Å, and lies 0.8 Å off the site. At a charge of 0, with one unpaired electron and 36% of the atoms' spin on one P, it has 2 C at 1.67 to 1.69 Å, where C had 2 C at 1.33 Å, and lies 0.7 Å off the site.", "These energies put the crystal 36 meV per atom above its competing phases of other formulas, so it is taken as level with them, which narrows the chemical potentials' range or fixes them.", "At a charge of 0 the defect can capture a hole from the valence-band top, which frees 1.54 eV. The atoms then move, by 4.7 amu^½ Å in mass-weighted distance, and give 0.22 eV to phonons, so the emission peaks at 1.32 eV. Of that relaxation, 0.04 eV is the correction for the cell's size, mostly for the ions' polarisation beyond it. The motion and its forces are only those within the cell. By the forces that set off that motion, the phonons' mean energy is 62 meV, and so the Huang–Rhys factor is 3.6. That makes the band 0.28 eV wide at half its height in the cold, and 0.30 eV at 300 K. The two states' parabolas cross 1.9 eV up, which is the classical barrier to capture without light. Any error in HSE06's gap passes into these energies. Stiff modes rule the phonons' mean energy, and far softer ones the atoms' motion, so that Huang–Rhys factor can't be trusted. In our tests in GaN, this method's emission peaks were 0.15 to 0.9 eV too low.", "At a charge of −1 the extra electrons spread widely from each of the search's usual starting structures that settled in PBEsol, whose conduction band lies too low. So two distorted starting structures were relaxed again at a k-point where that band lies 0.10 eV higher. None gave a settled structure with those electrons localised in the gap. A DX centre isn't ruled out.", "At a charge of −1, where it isn't stable, the last carriers may be the band's own, which only so small a cell holds near the defect. Only the nearest neighbours are listed, so longer bonds may be left out. HSE06 often makes so wide a gap too narrow, by a few tenths of an eV or, in the widest, by over 2 eV, so levels may lie further from one edge or both than is given, and one just inside the true gap may be missed. The edges' error also passes into the formation energies of charged states, and of those with a shallow or localised carrier.", "The remaining notes are on the crystal's structure and ground state.", "The crystal lies 78 meV per atom above another structure of this formula, one from the Materials Project in space group Cm."]}, "run_times": {"this_property": ["Our DFT code, r²SCAN single point (15 atoms, 80 k-points): 3 s on 4 vCPUs (AMD EPYC).", "Our DFT code, HSE06 single point with band energies (15 atoms, 80 k-points, bands at 5 k-points): 31 s on 16 vCPUs (AMD EPYC).", "Our DFT code, r²SCAN single point with band energies (15 atoms, 175 k-points, bands at 4 k-points): 7 s on 4 vCPUs (AMD EPYC).", "Our DFT code, r²SCAN DFPT Γ-point phonons, permittivity and Born charges with their ground state (15 atoms, 175 k-points, further k-points of its own for the field's response): 18 s on 16 vCPUs (AMD EPYC).", "pydefect, finite-size charge corrections, 10 runs: 2 to 3 s each on 4 vCPUs (AMD EPYC), summing to 21 s.", "Its runs, timed or not, include those on the perfect crystal, and any on an element, but not those behind its hull of competing phases."]}}